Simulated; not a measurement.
{"guest": "Sc", "face": "Al₃Ti(110)", "about": "Sc in place of Al, from the face inwards. That bears on whether it gathers at the face of a growing film of Al3Ti, or is buried in it. The face was cut from the crystal with a = 3.83, c = 8.61 Å, with Al outermost.", "method": "Plane-wave PAW DFT in VASP 6.6.1, with its usual datasets at 450 eV. rev-vdW-DF2 made the structures, from the proposals of the learned potential PET-MAD. RPBE, BEEF-vdW and r²SCAN+rVV10 are single points on those, with all lengths scaled to each one's own lattice. The face is an ideal one, in a small cell with no other defect, and energies are electronic unless they say otherwise. The slab is Al42Ti12, 10.8 Å thick with its lowest 18 atoms held, in a cell of 0.70 nm² by 24.3 Å. Its k-mesh is 3×3 for structures and 4×4 shifted for energies, which are extrapolated from a Gaussian smearing of 0.2 eV, and have a dipole correction. The slab's runs have no spin, and each state was tested for a magnet from one start in rev-vdW-DF2. Against rev-vdW-DF2's, lengths are +1.0% in RPBE, +0.1% in BEEF-vdW, -0.4% in r²SCAN+rVV10. The guest is counted from solid Sc, and the atom that it replaces from solid Al, which needn't be in equilibrium with this compound.", "search": "One Al atom was replaced in each of 4 of its planes, which belong to 2 unlike sublattices. Energies are compared within each. At each site, PET-MAD relaxed 32 starts up to 1.5 Å off the site, and DFT the lowest one or two that stayed within 2.4 Å of it and left the other atoms on theirs. Any structure in which whole planes of the film had slid was set aside, even if lower, since these values are for the unfaulted film. The guest may be lower between the atoms, on top of the face, or where a neighbour has filled the site, none of which is sought here, and nor is any barrier.", "known_errors": ["Our check against measurements, mostly quoted ones, had only lone atoms in pure metals, with no halogen and only two on a lattice site. It added the interstitials' zero-point energies. For the deepest H's energy against the enthalpy of solution in the bulk, in 14 cases (H), rev-vdW-DF2 was off by a mean 0.11 eV (24% of their mean size), and by 21% in the changes between them, which met our mark. The first figure is 42% in RPBE, 52% in BEEF-vdW and 23% in r²SCAN+rVV10. For the face's state against the deepest, beside the enthalpy of segregation, in 15 cases (C, S, Si and H), rev-vdW-DF2 was off by a mean 0.29 eV (23% of their mean size), and by 56% in the changes between them, which missed our mark. The first figure is 25% in RPBE, 25% in BEEF-vdW and 30% in r²SCAN+rVV10. Those on a lattice site were off by 0.70 eV (50%) and 0.75 eV (79%), against measurements that we had marked beforehand as weak.", "In random samples, the differences between a case's states and tops moved by a mean 0.01 eV (1% of their mean size) and at most 0.10 eV, in 174 cases, with two more k-points each way in rev-vdW-DF2. Lone atoms' formation energies then moved by a mean 0.01 eV (1% of their mean size) and at most 0.14 eV, in 171 cases. The Bader charges' grid wasn't tested.", "Our DFT code, a second code with its own datasets, differed on the energies between states and tops by a mean 0.02 eV (1% of their mean size) and at most 0.14 eV, in 122 cases, and in r²SCAN+rVV10 by a mean 0.02 eV (1% of their mean size) and at most 0.15 eV, in 122 cases. It didn't repeat the formation energies.", "On lattice sites, a larger slab moved those differences in rev-vdW-DF2 by a mean 0.11 eV (13% of their mean size) and at most 0.53 eV, in 18 cases, and the formation energies by a mean 0.09 eV (5% of their mean size) and at most 0.59 eV, in 20 cases.", "Between the atoms, a larger slab moved those differences in rev-vdW-DF2 by a mean 0.08 eV (4% of their mean size) and at most 0.37 eV, in 9 cases, and the formation energies by a mean 0.05 eV (4% of their mean size) and at most 0.20 eV, in 9 cases.", "With three times the starts, on the same potential, 1 of 119 states and 1 of 15 tops were new or over 0.05 eV lower."], "sites": [{"site_under_the_outermost_atoms_Å": 0.0, "sublattice": "A", "the_guest_lies": "in the site", "formation_energy_eV": {"rev-vdW-DF2": 0.41, "RPBE": 0.36, "BEEF-vdW": 0.35, "r²SCAN+rVV10": 0.41, "range": "0.06 eV, 16% of their mean size", "signs": "agree"}, "energy_over_that_at_5.4_Å_eV": {"rev-vdW-DF2": -0.58, "RPBE": -0.67, "BEEF-vdW": -0.69, "r²SCAN+rVV10": -0.76, "range": "0.18 eV, 27% of their mean size", "signs": "agree"}, "in_rev-vdW-DF2": {"move_off_the_site_Å": 0.43, "height_over_the_clean_face's_outermost_atoms_Å": 0.43, "nearest_neighbours_Å": {"Al": [2.82, 2.83, 2.93, 2.96, 2.96], "Ti": [3.06, 3.06]}, "bader_charge_e": 1.08, "largest_move_of_a_film_atom_Å": 0.15, "it_and_its_neighbours_Å": "Sc 0.00 0.00 0.43; Al -2.45 -1.34 -0.01; Al 2.45 1.33 -0.01; Al 0.00 0.00 -2.51; Al -2.19 1.24 -1.13; Al 2.19 -1.24 -1.13; Ti 0.20 2.55 -1.26; Ti -0.19 -2.55 -1.26"}}, {"site_under_the_outermost_atoms_Å": 1.1, "sublattice": "B", "the_guest_lies": "in the site", "formation_energy_eV": {"rev-vdW-DF2": 0.41, "RPBE": 0.49, "BEEF-vdW": 0.45, "r²SCAN+rVV10": 0.54, "range": "0.13 eV, 28% of their mean size", "signs": "agree"}, "energy_over_that_at_4.0_Å_eV": {"rev-vdW-DF2": -0.1, "RPBE": -0.11, "BEEF-vdW": -0.11, "r²SCAN+rVV10": -0.13, "range": "0.03 eV, 27% of their mean size", "signs": "agree"}, "in_rev-vdW-DF2": {"move_off_the_site_Å": 0.12, "height_over_the_clean_face's_outermost_atoms_Å": -1.22, "nearest_neighbours_Å": {"Ti": [2.77, 2.77, 2.89], "Al": [2.85, 2.85, 2.85, 2.85, 2.93, 2.93, 2.93, 2.93]}, "bader_charge_e": 1.04, "largest_move_of_a_film_atom_Å": 0.09, "it_and_its_neighbours_Å": "Sc 0.00 0.00 -1.22; Ti -2.45 -1.30 -1.22; Ti 2.45 1.30 -1.21; Al -0.22 -2.54 0.05; Al -2.23 1.25 0.05; Al 0.22 2.54 0.05; Al 2.23 -1.25 0.05; Ti 0.00 0.00 -4.12; Al 0.20 2.55 -2.64; Al 2.22 -1.27 -2.64; Al -2.22 1.27 -2.64; Al -0.20 -2.55 -2.64"}}, {"site_under_the_outermost_atoms_Å": 4.0, "sublattice": "B", "the_guest_lies": "in the site", "formation_energy_eV": {"rev-vdW-DF2": 0.51, "RPBE": 0.59, "BEEF-vdW": 0.56, "r²SCAN+rVV10": 0.66, "range": "0.15 eV, 26% of their mean size", "signs": "agree"}, "in_rev-vdW-DF2": {"move_off_the_site_Å": 0.03, "height_over_the_clean_face's_outermost_atoms_Å": -3.94, "nearest_neighbours_Å": {"Ti": [2.81, 2.81, 2.81, 2.91], "Al": [2.89, 2.89, 2.89, 2.89, 2.91, 2.91, 2.91, 2.91]}, "bader_charge_e": 1.01, "largest_move_of_a_film_atom_Å": 0.23, "it_and_its_neighbours_Å": "Sc 0.00 0.00 -3.94; Ti 0.00 0.00 -6.75; Ti -2.49 -1.32 -4.00; Ti 2.49 1.32 -4.00; Al 2.21 -1.26 -2.57; Al 0.20 2.53 -2.57; Al -0.20 -2.53 -2.57; Al -2.21 1.26 -2.57; Al -2.21 1.26 -5.35; Al 0.20 2.54 -5.35; Al -0.20 -2.54 -5.35; Al 2.21 -1.26 -5.35; Ti 0.00 0.00 -1.03"}}, {"site_under_the_outermost_atoms_Å": 5.4, "sublattice": "A", "the_guest_lies": "in the site", "formation_energy_eV": {"rev-vdW-DF2": 0.99, "RPBE": 1.03, "BEEF-vdW": 1.04, "r²SCAN+rVV10": 1.17, "range": "0.18 eV, 17% of their mean size", "signs": "agree"}, "in_rev-vdW-DF2": {"move_off_the_site_Å": 0.08, "height_over_the_clean_face's_outermost_atoms_Å": -5.27, "nearest_neighbours_Å": {"Al": [2.78, 2.78, 2.78, 2.81, 2.92, 2.92, 2.94, 2.94], "Ti": [2.88, 2.88, 2.91, 2.92]}, "bader_charge_e": 1.08, "largest_move_of_a_film_atom_Å": 0.16, "it_and_its_neighbours_Å": "Sc 0.00 0.00 -5.27; Al 0.00 0.00 -2.50; Al 2.46 1.30 -5.35; Al -2.46 -1.30 -5.35; Al 0.00 0.00 -8.08; Ti 0.19 2.56 -3.97; Ti -0.19 -2.56 -3.97; Ti 2.22 -1.28 -6.66; Al 2.23 -1.31 -3.92; Al -2.23 1.31 -3.92; Ti -2.22 1.28 -6.66; Al -0.18 -2.55 -6.71; Al 0.18 2.55 -6.71"}}], "run_times": ["rev-vdW-DF2 single points on a crystal at several volumes in VASP, 3 runs (1 to 4 atoms): 364 to 546 s each on 16 vCPUs (AMD EPYC).", "RPBE single points on a crystal at several volumes in VASP, 3 runs (1 to 4 atoms): 19 to 60 s each on 16 vCPUs (AMD EPYC).", "BEEF-vdW single points on a crystal at several volumes in VASP, 3 runs (1 to 4 atoms): 347 to 589 s each on 16 vCPUs (AMD EPYC).", "r²SCAN+rVV10 single points on a crystal at several volumes in VASP, 3 runs (1 to 4 atoms): 100 to 242 s each on 16 vCPUs (AMD EPYC).", "a search with the learned potential PET-MAD, 5 runs (54 atoms): 29 to 76 s each on 16 vCPUs (AMD EPYC).", "rev-vdW-DF2 relaxation of a slab in VASP, with the learned potential PET-MAD choosing the steps, 6 runs (54 atoms): 513 to 758 s each on 16 vCPUs (AMD EPYC, Intel Xeon).", "rev-vdW-DF2 single point on a slab in VASP, with Bader's charges by critic2, 5 runs (54 atoms): 360 to 1,061 s each on 16 vCPUs (AMD EPYC, Intel Xeon).", "RPBE, BEEF-vdW and r²SCAN+rVV10 single points on a slab in VASP, 5 runs (54 atoms): 2,022 to 2,364 s each on 16 vCPUs (AMD EPYC).", "rev-vdW-DF2 test for spin in VASP, 5 runs (54 atoms): 953 to 5,042 s each on 16 vCPUs (AMD EPYC, Intel Xeon)."]}